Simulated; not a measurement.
{"formula": "Y3CuSnS7", "space_group": "P6_3", "property": "piezoelectric response", "method": {"name": "r²SCAN, from the Berry phases and stresses of strained cells, the Born charges and the vibrations at Γ, at 0 K", "program": "dft", "known_error": "In our tests of r²SCAN on three crystals like wurtzite, d₃₃ was 2 to 20% from the measured one, and a soft crystal's coefficients, or those whose electrons' and atoms' parts largely cancel, can be much further off."}, "notes": ["The coefficients are the independent ones of one domain, in Voigt's notation, with x along a and y in the plane of a and b. e is for a held strain, and d for a free crystal. Both change sign in the inverted crystal.", "The values leave out spin–orbit coupling.", "The remaining notes are on the crystal's structure and ground state.", "r²SCAN puts Cu's and Ag's filled d levels too high, so such a compound's gap is typically 0.6 to 1.1 eV too narrow, and can close."], "structure": {"cell": {"a": 9.736, "c": 6.259}, "sites": [["Y", "6c", 0.1526, 0.3602, 0], ["Cu", "2a", 0, 0, 0.3847], ["Sn", "2b", "1/3", "2/3", 0.5648], ["S", "2b", "1/3", "2/3", 0.184], ["S", "6c", 0.0831, 0.5612, 0.7449], ["S", "6c", 0.1161, 0.2607, 0.4173]], "relaxed_in": "r²SCAN", "starting_structure": "a calculated one from the Materials Project"}, "values": {"largest_longitudinal_e_C_per_m2": 0.86, "largest_longitudinal_d_pC_per_N": 17.9, "largest_shear_d_pC_per_N": 19.5, "size_of_hydrostatic_d_pC_per_N": 6.1, "largest_longitudinal_g_mV_m_per_N": 122, "largest_thickness_coupling_k2_percent": 6.7, "largest_shear_thickness_coupling_k2_percent": 5.8, "largest_clamped_film_e31f_C_per_m2": 0.58, "largest_harvesting_figure_GPa": 2.4, "e_C_per_m2": {"e14": -0.08, "e15": -0.17, "e31": -0.07, "e33": 0.86}, "d_pC_per_N": {"d14": -2.5, "d15": -5.4, "d31": -5.9, "d33": 17.9}, "elastic_constants_GPa": {"C11": 115, "C12": 41.1, "C13": 47.8, "C33": 79.6, "C44": 31.6}}, "ground_state": {"method": "r²SCAN", "program": "dft", "energy_above_hull_meV_per_atom": 15, "magnetic_order": "none"}, "notes_on_the_results": {"notes": ["The longitudinal e is largest in size along c, at +0.86 C/m². Of that, −0.03 comes from the electrons with the atoms held, and +0.89 from the atoms' shifts, to which the vibration at 213 cm⁻¹ (54% S and 44% Y, by kinetic energy) gives +0.61.", "A plate's most nearly longitudinal thickness vibration has a coupling k² of up to 6.7%, with the plate's normal along c. Along it, the static permittivity with the cell held is 14.7, and the stiffness against stretching is 80 GPa. A shear thickness vibration's k² is up to 5.8%, with the normal along any direction 31° from c. Its motion is along (x, y, z) = (0.78, −0.02, −0.62) if the normal lies between x and z, with an e of 0.45 C/m² in size and a stiffness at zero field of 24.7 GPa. The static permittivity along that normal is 15.0.", "In a film that its substrate holds in the plane, the transverse coefficient e₃₁,f, which is the charge on its faces for a stretch in the plane, is up to 0.58 C/m² in size, with the film's normal along c. With that normal, e₃₁,f is −0.58 C/m² for any stretch in the plane. Of the −0.58, +0.09 comes from the electrons with the atoms held, and −0.67 from the atoms' shifts, to which the vibration at 186 cm⁻¹ (51% S and 47% Y, by kinetic energy) gives −0.35. The harvesting figure e₃₁,f²/ε is up to 2.4 GPa, with the normal along c, where the film's relative permittivity is 15.8.", "In size, the largest longitudinal d is 17.9 pC/N, along c. The largest voltage coefficient g of a plate with electrodes on its faces, which is d over the free crystal's permittivity, both along its normal, is 122 mV m/N, along c. The largest shear coefficient of any cut is 19.5 pC/N in size, with the field along any direction 33° from c, and the shear in a plane that contains the field. The hydrostatic coefficient, which is the polarisation that an equal pressure on all sides gives, is 6.1 pC/N in size. For a field along the polar axis, in whichever sense gives the larger result, the least of the three principal strain coefficients is −5.9 pC/N."]}, "run_times": {"this_property": ["r²SCAN DFPT Γ-point phonons, permittivity and Born charges with their ground state (24 atoms, 45 k-points, further k-points of its own for the field's response): 2.2 min on 16 vCPUs (AMD EPYC).", "r²SCAN single point with Berry-phase polarisation, 2 runs (24 atoms, 96 k-points): 38 to 40 s each on 4 vCPUs (AMD EPYC).", "r²SCAN single point with Berry-phase polarisation, 3 runs (24 atoms, 96 k-points): 14 to 42 s each on 16 vCPUs (AMD EPYC), summing to 94 s.", "Together these used 65 vCPU-minutes."]}}